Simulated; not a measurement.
{"material": "amorphous Ge₅₀As₁₂Te₃₈", "nominal_atomic_percent": {"As": 12.0, "Ge": 50.0, "Te": 38.0}, "how_its_cells_were_made": "A learned potential (a NEP) cooled 6 melts of about 100 atoms (starting temperature 1200 K) at 0.7 K/ps, under 0.3 GPa, and another, PET-MAD, annealed them. VASP, in r²SCAN+rVV10 without spin, then relaxed each glass's atoms and volume at 0 K. The melts were cooled under a load, which was chosen to bring six trial glasses near their measured densities. So fast a quench leaves more disorder than a real glass has, and the composition may really crystallise or unmix.", "cell": "Number 3 of 6. One cell's values scatter about the glass's.", "atoms_in_the_cell": {"As": 12, "Ge": 50, "Te": 38}, "structure": {"method": "A learned potential's quench, last relaxed in r²SCAN+rVV10 by our DFT code.", "cubic_cell_side_angstrom": 14.311, "positions_angstrom": {"As": [[4.63, 3.51, 7.35], [7.71, 0.05, 0.66], [5.41, 4.25, 3.84], [6.48, 13.86, 4.17], [5.64, 1.39, 0.81], [13.83, 11.14, 7.31], [12.18, 2.12, 12.05], [10.0, 10.43, 1.59], [11.75, 12.27, 12.2], [8.84, 0.89, 10.6], [4.61, 0.26, 2.74], [7.91, 12.83, 13.02]], "Ge": [[5.7, 13.62, 6.67], [1.36, 3.73, 12.11], [14.27, 8.3, 3.13], [5.62, 8.28, 1.98], [0.48, 10.46, 0.2], [5.23, 10.24, 5.31], [6.08, 7.08, 10.1], [8.94, 10.29, 7.57], [5.54, 12.42, 12.44], [4.05, 2.21, 4.1], [6.78, 3.16, 2.16], [8.89, 14.05, 3.24], [4.09, 1.3, 6.42], [5.45, 2.46, 11.56], [13.81, 3.16, 7.62], [9.23, 1.87, 14.14], [0.91, 6.27, 0.2], [7.83, 2.5, 12.18], [14.0, 1.18, 1.27], [10.09, 7.78, 1.4], [1.59, 14.12, 4.29], [2.85, 4.83, 8.83], [10.3, 3.6, 7.63], [5.49, 6.42, 0.21], [14.06, 13.13, 11.96], [3.81, 4.13, 12.47], [12.22, 10.28, 8.98], [12.95, 7.93, 5.21], [12.39, 10.3, 5.44], [8.75, 10.45, 3.7], [13.82, 7.05, 7.56], [6.02, 3.03, 9.23], [10.54, 2.72, 10.06], [6.53, 11.48, 3.63], [10.82, 0.2, 12.94], [13.79, 2.95, 13.77], [8.06, 10.72, 0.04], [6.0, 10.65, 1.4], [11.19, 12.37, 9.81], [13.63, 0.81, 10.62], [7.41, 9.22, 10.5], [6.75, 3.32, 5.8], [12.21, 11.6, 1.12], [7.28, 5.11, 9.31], [4.75, 6.4, 12.04], [13.08, 11.61, 3.48], [10.1, 11.16, 5.64], [13.05, 4.6, 3.06], [1.36, 9.54, 10.29], [2.68, 7.81, 11.68]], "Te": [[4.13, 12.02, 0.29], [1.38, 9.23, 7.56], [9.03, 2.46, 3.29], [2.56, 8.49, 14.25], [4.09, 7.2, 8.4], [12.16, 5.04, 9.01], [12.18, 0.18, 8.53], [8.27, 8.47, 13.08], [3.7, 4.52, 0.75], [3.55, 11.91, 6.33], [1.22, 5.15, 6.66], [10.49, 8.39, 8.44], [1.62, 0.66, 6.87], [1.25, 10.69, 2.92], [12.12, 4.67, 0.49], [1.25, 6.04, 2.94], [1.56, 2.37, 3.26], [7.75, 5.09, 0.64], [1.6, 12.13, 10.38], [9.82, 13.69, 5.88], [0.66, 6.06, 11.12], [9.05, 4.76, 11.23], [8.34, 5.4, 6.89], [13.21, 8.99, 11.01], [1.11, 13.8, 14.1], [7.73, 1.33, 8.25], [4.11, 8.15, 4.17], [4.99, 10.34, 10.97], [7.95, 7.88, 3.3], [6.8, 8.97, 7.05], [13.12, 8.27, 0.73], [4.38, 0.1, 11.18], [1.44, 2.2, 9.96], [11.53, 14.21, 1.22], [13.24, 14.01, 4.42], [11.85, 2.98, 5.61], [8.65, 12.03, 9.51], [11.17, 6.54, 3.88]]}}, "density": {"method": "The volume that VASP's r²SCAN+rVV10 gave after the learned potential's quench.", "known_error": "It was about 4% under the measured density in 32 chalcogenide glasses and films.", "g_per_cm3": 5.31}, "thermal_conductivity": {"method": "Calculated by the harmonic theory of Allen and Feldman, in r²SCAN+rVV10 without spin, by our plane-wave PAW DFT code. That relaxed the cell's atoms again at its volume, to 0.003 eV/Å, and found its force constants by perturbation theory, at 300 eV and Γ. They were interpolated to 4×4×4 wavevectors. The long-ranged forces of the Born charges are left out in this cell, where the filled and empty levels at that k-point, which may be a defect's, lie within 0.5 eV, and the levels there are smeared by 0.05 eV. A mode's diffusivity sums its couplings to the others by the heat flux, and we gave that sum's delta function a Gaussian's standard deviation of 0.39 meV, which is four spacings of the lower half of the modes. The modes have Bose–Einstein statistics, and the structure is frozen at every temperature. Anharmonicity, the long free paths of sound waves, any electrons' heat and a film's interfaces are left out.", "known_error": "It usually reads low, and it failed its check on changes. For about 35 chalcogenide glasses and films at room temperature, it gave a median of about 0.75 of the measured value, and 0.6 to 1.15 for eight in ten. Most bulk selenides read about 0.7, as did Ge₂Sb₂Te₅, the best-measured film, while one laboratory's films and two Te-rich glasses mostly read high. It followed the changes among bulk Ge–Ga–Se glasses, but among like tellurides it did worse than assuming none. Other temperatures are unchecked, and many such glasses soften or crystallise below 600 K.", "at_300_k_w_per_m_k": 0.174, "along_x_y_and_z_at_300_k_w_per_m_k": [0.185, 0.171, 0.166], "by_temperature_w_per_m_k": {"100 K": 0.159, "150 K": 0.168, "200 K": 0.171, "250 K": 0.173, "300 K": 0.174, "400 K": 0.175, "500 K": 0.176, "600 K": 0.176}}, "run_times": ["r²SCAN+rVV10 relaxation, perturbation theory and Allen–Feldman sums in our DFT code (100 atoms): 901 s on 16 vCPUs (AMD EPYC)."]}